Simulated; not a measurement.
{"formula": "BaCaBiI", "space_group": "R-3m", "property": "relaxed structure and formation energy", "method": {"name": "r²SCAN+rVV10", "program": "dft", "known_error": "On layered crystals in our tests, it missed measured formation enthalpies by 0.08 eV per atom and volumes by 1.9% on average. Its competing phases and elements may have used any of our builds. Put on one zero, their energies agreed within 0.13 meV per atom in nine of ten, but about one magnetic run in fifty ended in another state."}, "notes": ["The values with spin–orbit coupling rest on a further run, with no atom moved. All the others leave it out. In our tests on four compounds of Pb, formation energies lay 0.12 eV per atom below measured enthalpies on average without the coupling, and 0.03 below with it.", "The hull is built from a list of measured and predicted phases of these elements, in the same method. Most of those were relaxed by a learned potential and then loosely by DFT, which in a few left the potential's cell as it was.", "Without spin–orbit coupling, which lowers free atoms of Tl, Pb, Bi and Po, the cohesive energy is too high.", "The formation energy is relative to bcc Ba, fcc Ca, rhombohedral Bi and solid I₂.", "Our list of phases has no other structure of this formula, so none was compared.", "Without spin–orbit coupling, the gap in r²SCAN+rVV10 of a compound of Pb, Bi or Po can be far wider than the real one, as it is in PbTe and Bi₂Te₃.", "With spin–orbit coupling a gap in r²SCAN+rVV10 is usually too narrow, so it needn't be nearer the real one than the gap without."], "values": {"formation_energy_eV_per_atom": -1.463, "energy_above_hull_meV_per_atom": 34, "cohesive_energy_eV_per_atom": 3.57, "band_gap_eV": 2.02, "gap_is_direct": false, "least_direct_gap_eV": 2.13, "density_g_per_cm3": 4.97, "volume_Å3_per_atom": 42.86, "magnetic_order": "none", "formation_energy_with_spin_orbit_eV_per_atom": -1.442, "band_gap_with_spin_orbit_eV": 1.6, "least_direct_gap_with_spin_orbit_eV": 1.73, "dimensions_of_bonding": 2, "is_polar": false, "nearest_neighbours_Å": {"Ca–Bi": 3.21, "Ba–I": 3.42}, "neighbours": {"Ba": "4 I (3 at 3.42 and 1 at 4.11 Å) and 3 Bi at 3.72 Å [BaI₄, all to one side, with angles of 64 and 102°]", "Ca": "4 Bi (3 at 3.21 and 1 at 3.26 Å) and 3 Ca at 3.85 Å", "Bi": "4 Ca (3 at 3.21 and 1 at 3.26 Å) and 3 Ba at 3.72 Å", "I": "4 Ba (3 at 3.42 and 1 at 4.11 Å)"}, "lowest_mixture_of_other_formulas": [{"formula": "Ca8Bi5I", "space_group": "I-4", "share_of_atoms": 0.438, "formation_energy_eV_per_atom": -1.169, "structure_is_from": "Alexandria"}, {"formula": "Ba2BiI", "space_group": "R-3m", "share_of_atoms": 0.375, "formation_energy_eV_per_atom": -1.581, "structure_is_from": "OQMD"}, {"formula": "BaI2", "space_group": "Pnma", "share_of_atoms": 0.188, "formation_energy_eV_per_atom": -2.096, "structure_is_from": "the Materials Project"}], "energy_above_that_mixture_meV_per_atom": 34}, "structure": {"cell": {"a": 5.317, "c": 42.012}, "sites": [["Ba", "6c", 0, 0, 0.0998], ["Ca", "6c", 0, 0, 0.3057], ["Bi", "6c", 0, 0, 0.3833], ["I", "6c", 0, 0, 0.1975]], "relaxed_in": "r²SCAN+rVV10", "before_relaxation": {"source": "a calculated one from the Alexandria database", "space_group": "R-3m", "cell": {"a": 5.282, "c": 46.285}, "sites": [["Ba", "6c", 0, 0, 0.0937], ["Ca", "6c", 0, 0, 0.3082], ["Bi", "6c", 0, 0, 0.38], ["I", "6c", 0, 0, 0.2035]]}}, "notes_on_the_results": {"notes": ["DFT reaches this structure both by itself and after a learned potential has taken the relaxation's first steps. No distortion of lower symmetry was looked for, except any that an order of spins or orbitals brings, so the crystal may be unstable against one.", "Through its 4 I, Ba shares edges with 3 Ba, and corners with 6 Ba (Ba–I–Ba 102°). That count leaves out Ca and Bi.", "The strongest bonds, judged by their lengths, form layers, and the shortest contact between those is I–I at 4.02 Å.", "No moments survive from a start with parallel spins.", "The band gap is indirect, from Γ to the zone-boundary point k = (0, 0.5, 1). The least direct gap lies at the zone-boundary point k = (0, 0.5, 1). Here k is in the reciprocal axes of the conventional cell."]}, "run_times": {"relaxation_and_ground_state": ["The learned potential PET-MAD, first guess at the structure, which DFT may not use (8 atoms): 20 s on 4 vCPUs (AMD EPYC).", "r²SCAN+rVV10 single point, 3 runs (8 atoms): from 4 s (25 k-points) to 10 s (49 k-points, spin-polarised) on 4 vCPUs (AMD EPYC), summing to 21 s.", "r²SCAN+rVV10 relaxation, 3 runs (8 atoms): from 7 s (16 k-points, 6 steps) to 17 s (25 k-points, 5 steps) on 4 vCPUs, summing to 36 s.", "r²SCAN+rVV10 relaxation (8 atoms, 121 k-points, 2 steps): 5 s on 16 vCPUs (Intel Xeon).", "r²SCAN+rVV10 single point with band energies, 2 runs (8 atoms, 49 k-points): 6 s (bands at 12 k-points) and 10 s (bands at 40 k-points) on 4 vCPUs (AMD EPYC).", "r²SCAN+rVV10 single point with band energies (8 atoms, 49 k-points, bands at 56 k-points): 10 s on 16 vCPUs (Intel Xeon).", "r²SCAN+rVV10+SOC single point with band energies, 2 runs (8 atoms, 25 k-points): 12 s (bands at 8 k-points) and 12 s (with a search for the band edges over many further k-points) on 16 vCPUs (Intel Xeon).", "Together these used 17 vCPU-minutes."]}}